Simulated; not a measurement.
{"formula": "Zn8Ga", "space_group": "I4/mmm", "property": "relaxed structure and formation energy", "method": {"name": "r²SCAN", "program": "dft", "known_error": "On alloys and other crystals with few anions or none in our tests, it missed measured formation enthalpies by 0.05 eV per atom and volumes by 1.5% on average. Its competing phases and elements may have used any of our builds. Put on one zero, their energies agreed within 0.13 meV per atom in nine of ten, but about one magnetic run in fifty ended in another state."}, "notes": ["A learned potential took the relaxation's first steps, and DFT finished it. No distortion of lower symmetry was looked for, except any that an order of spins or orbitals brings, so the crystal may be unstable against one.", "The hull is built from a list of measured and predicted phases of these elements, in the same method. Most of those were relaxed by a learned potential and then loosely by DFT, which in a few left the potential's cell as it was.", "The states at the Fermi level are averaged over about 0.1 eV.", "A label such as Zn1 counts that element's sites, in the structure's order.", "The formation energy is relative to hcp Zn and α-Ga.", "Our list of phases has no other structure of this formula, so none was compared."], "caution": "Some of these results are doubtful; see the notes after them.", "values": {"formation_energy_eV_per_atom": 0.044, "energy_above_hull_meV_per_atom": 44, "cohesive_energy_eV_per_atom": 1.58, "band_gap_eV": 0.0, "states_at_fermi_level_per_eV_per_atom": 0.27, "unenhanced_sommerfeld_coefficient_mJ_per_K2_per_mol_of_atoms": 0.64, "density_g_per_cm3": 7.46, "volume_Å3_per_atom": 14.67, "magnetic_order": "none", "dimensions_of_bonding": 3, "is_polar": false, "nearest_neighbours_Å": {"Zn–Zn": 2.71, "Zn–Ga": 2.77}, "neighbours": {"Zn1": "10 Zn at 2.71 to 2.79 Å and 2 Ga at 2.77 Å [cuboctahedron]", "Zn2": "11 Zn (1 at 2.72, 6 at 2.73 and 4 at 2.76 Å) and 1 Ga at 2.77 Å [cuboctahedron]", "Ga": "12 Zn at 2.77 Å [cuboctahedron]"}, "shortest_distances_of_other_pairs_Å": {"Ga–Ga": 3.88}, "lowest_mixture_of_other_formulas": [{"formula": "Zn", "share_of_atoms": 0.889}, {"formula": "Ga", "share_of_atoms": 0.111}], "energy_above_that_mixture_meV_per_atom": 44}, "structure": {"cell": {"a": 8.253, "c": 3.877}, "sites": [["Zn", "8h", 0.3309, 0.3309, 0], ["Zn", "8i", 0.3355, 0, 0], ["Ga", "2a", 0, 0, 0]], "relaxed_in": "r²SCAN", "before_relaxation": {"source": "a calculated one from the Alexandria database", "space_group": "I4/mmm", "cell": {"a": 8.442, "c": 3.908}, "sites": [["Zn", "8h", 0.331, 0.331, 0], ["Zn", "8i", 0.3353, 0, 0], ["Ga", "2a", 0, 0, 0]]}}, "notes_on_the_results": {"notes": ["In a separate calculation of its elastic constants at 0 K, a strain lowered the structure's energy, so it came out mechanically unstable. These values are for it undistorted.", "The relaxed crystal is itself among the listed phases, one from Alexandria.", "No lower state came from starting with parallel spins."]}, "run_times": {"relaxation_and_ground_state": ["The learned potential PET-MAD, first guess at the structure, which DFT may not use (9 atoms): 14 s on 4 vCPUs (AMD EPYC).", "r²SCAN single point, 5 runs (9 atoms): from 6 s (320 k-points, light settings) to 12 s (648 k-points) on 4 vCPUs (AMD EPYC), summing to 45 s.", "r²SCAN relaxation (9 atoms, 320 k-points, 4 steps): 22 s on 4 vCPUs (AMD EPYC).", "r²SCAN single point with band energies (9 atoms, 320 k-points, bands at 159 k-points): 21 s on 4 vCPUs (AMD EPYC).", "Together these used 6.8 vCPU-minutes."]}}